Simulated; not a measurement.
{"formula": "NdFeO3", "space_group": "Pnma", "property": "electronic permittivity and Born charges", "method": {"name": "HSE06 perturbation theory, with the ions held, on the structure from r²SCAN+U (U = 2.5 eV on Fe), in its magnetic order", "program": "our DFT code", "known_error": "In our tests of HSE06 on 15 magnetic insulators, beside four in which it gave no value or didn't finish, the electronic permittivity was typically 6% from the measured one, and no crystal's mean error was much over 10%, except in two compounds of Eu, whose values were 20 and 51% too high, but no tested crystal had 4f in the core."}, "notes": ["The indices and the reflectance, at normal incidence, hold well below the gap and above the vibrations, and the polarisability is by Clausius and Mossotti's relation. A single permittivity is a mean over directions, and the single index and the reflectance follow from the mean electronic permittivity. The principal indices are listed lowest first, and the birefringence is their spread.", "Tensors have x along a and y in the plane of a and b, and a Born tensor is that of the atom at its site's listed position, with a row for each direction of the field. An element's sites are numbered in the structure's order.", "The structure's stability wasn't tested in HSE06.", "The remaining notes are on the crystal's structure and ground state.", "Nd is calculated as trivalent, with its 4f electrons held in the core, so their moment and levels are left out. Its PAW file is pslibrary's, regenerated with an added f projector that was set by agreement with VASP.", "In our tests on oxides, the gap in r²SCAN with a U missed measured ones by 0.5 eV on average, and was about as often too wide as too narrow.", "r²SCAN+U can choose the wrong magnetic order, or give one to a crystal that really has none."], "structure": {"cell": {"a": 5.62, "b": 7.786, "c": 5.458}, "sites": [["Nd", "4c", 0.0526, 0.25, 0.4872], ["Fe", "4a", 0, 0, 0], ["O", "4c", 0.4758, 0.25, 0.5879], ["O", "8d", 0.2065, 0.5468, 0.7064]], "relaxed_in": "r²SCAN+U (U = 2.5 eV on Fe)", "starting_structure": "a measured one from the Crystallography Open Database"}, "values": {"electronic_permittivity": 5.13, "refractive_index": 2.27, "principal_refractive_indices": [2.248, 2.274, 2.275], "birefringence": 0.027, "reflectance_below_the_gap": 0.15, "electronic_polarisability_Å3_per_formula_unit": 8.26, "electronic_permittivity_tensor": [[5.17, 0, 0], [0, 5.05, 0], [0, 0, 5.18]], "born_charges_e": [{"site": "Nd", "mean": 4.01, "tensor": [[4.03, 0, 0.14], [0, 3.84, 0], [0.28, 0, 4.17]]}, {"site": "Fe", "mean": 4.05, "tensor": [[4.07, -0.12, 0.02], [-0.07, 4.06, -0.03], [0.17, 0.2, 4.02]]}, {"site": "O1", "mean": -2.69, "tensor": [[-2.17, 0, -0.29], [0, -3.37, 0], [-0.25, 0, -2.55]]}, {"site": "O2", "mean": -2.68, "tensor": [[-2.96, 0.12, 0.52], [0.14, -2.27, -0.05], [0.51, -0.09, -2.82]]}]}, "measured": ["Measured: electronic permittivity 5.34 (orthorhombic perovskite, single crystal, along c, 300 K, IR reflectivity above phonon frequencies).", "Measured: electronic permittivity 5.53 (orthorhombic perovskite, single crystal, along b, 300 K, IR reflectivity above phonon frequencies).", "Measured: size of the birefringence 0.08 (single crystal, at 0-2.0 THz, between a and c axes, negligible temperature dependence, THz time-domain spectroscopy)."], "ground_state": {"method": "r²SCAN+U", "program": "our DFT code", "energy_above_hull_meV_per_atom": 0, "magnetic_order_without_4f_moments": "antiferromagnetic"}, "run_times": {"this_property": ["Our DFT code, HSE06 single point (20 atoms, 24 k-points, spin-polarised): 91 s on 16 vCPUs (AMD EPYC).", "Our DFT code, HSE06 DFPT permittivity and Born charges with their ground state (20 atoms, 24 k-points, spin-polarised): 18 min on 32 vCPUs (Intel Xeon).", "Together these used 10 vCPU-hours."]}}